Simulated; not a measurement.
{"formula": "Gd2HfO5", "space_group": "Cmcm", "property": "magnetic ordering temperature, exchange couplings and magnons", "method": {"name": "r²SCAN fit to collinear orders' energies, with a classical Monte Carlo", "program": "The DFT code and UppASD 6.0.2", "known_error": "Our tests had too few crystals with such spins to give its error."}, "notes": ["The couplings are from the energies of collinear orders, with the relaxed crystal held. 19 runs were made, in cells of up to 32 atoms. The k-meshes have 20 to 48 points.", "The Curie–Weiss temperature is much rougher than an ordering temperature, and can have the wrong sign where couplings compete.", "A coupling's neighbours are the number of such pairs that an atom of its first site has, on average.", "With the same couplings, quantum spins S would have mean-field and Curie–Weiss temperatures (S + 1)/S times as large as these classical ones.", "The model leaves out the spins' dipolar energy, which matters where they order at a few kelvin.", "The values leave out spin–orbit coupling.", "The remaining notes are on the crystal's structure and ground state.", "The gap in r²SCAN is typically 20 to 30% too narrow, by our tests.", "r²SCAN can choose the wrong magnetic order, or give one to a crystal that really has none."], "caution": "Some of these results are doubtful; see the notes after them.", "values": {"neel_temperature_K": 3.7, "mean_field_temperature_K": 12, "curie_weiss_temperature_K": -16, "model_keeps_the_order": true, "magnon_bandwidth_meV": 1.0, "fastest_magnon_speed_km_per_s": 0.42, "mean_spins_with_what_they_induce_μB": {"Gd": 7.0}, "chief_couplings": [{"pair": "Gd–Gd", "distance_Å": 3.5, "neighbours": 1, "spins": "opposed", "J_meV": -1.63}, {"pair": "Gd–Gd", "distance_Å": 3.58, "neighbours": 2, "spins": "opposed", "J_meV": -0.91}, {"pair": "Gd–Gd", "distance_Å": 3.98, "neighbours": 1, "spins": "opposed", "J_meV": -0.07}, {"pair": "Gd–Gd", "distance_Å": 4.12, "neighbours": 2, "spins": "parallel", "J_meV": -0.26}, {"pair": "Gd–Gd", "distance_Å": 5.4, "neighbours": 2, "spins": "opposed", "J_meV": -0.01}, {"pair": "Gd–Gd", "distance_Å": 5.73, "neighbours": 2, "spins": "opposed", "J_meV": 0.0}, {"pair": "Gd–Gd", "distance_Å": 6.06, "neighbours": 4, "spins": "parallel", "J_meV": 0.0}, {"pair": "Gd–Gd", "distance_Å": 6.32, "neighbours": 2, "spins": "parallel", "J_meV": 0.01}, {"pair": "Gd–Gd", "distance_Å": 6.36, "neighbours": 4, "spins": "parallel", "J_meV": 0.0}, {"pair": "Gd–Gd", "distance_Å": 6.94, "neighbours": 1, "spins": "opposed", "J_meV": -0.01}, {"pair": "Gd–Gd", "distance_Å": 7.25, "neighbours": 4, "spins": "opposed", "J_meV": 0.01}]}, "structure": {"cell": {"a": 4.117, "b": 11.4, "c": 10.922}, "sites": [["Gd", "8f", 0, 0.1392, 0.0676], ["Hf", "4c", 0, 0.8252, 0.25], ["O", "4c", 0, 0.2706, 0.25], ["O", "8f", 0, 0.0491, 0.6195], ["O", "8f", 0, 0.288, 0.5901]], "relaxed_in": "r²SCAN", "starting_structure": "a calculated one from the Materials Project"}, "ground_state": {"method": "r²SCAN", "program": "dft", "energy_above_hull_meV_per_atom": 55, "magnetic_order": "antiferromagnetic"}, "notes_on_the_results": {"notes": ["They are fitted to E = −Σ J e·e over pairs of unit vectors, so a positive J favours parallel spins. There are 11 couplings, out to 7.3 Å, which take in those of longer bonds. The fit has no separate term for one bond within that reach. The fit misses the energies by 0.00 meV per spin, where those energies span 3.5 meV per spin.", "All of one atom's couplings add up to: Gd +3.04 meV. In such a sum each counts as positive where it favours this order. In the model, parallel spins lie 3.5 meV per spin above this order, with the structure held.", "Cooled in UppASD, the model ends in a spiral or canted state, under 0.01 meV per spin below this order. That gain is only 0.2% of the cooled state's energy. In that state the Gd–Gd pairs at 3.58 Å that are opposed in this order have a mean cosine of −0.92, and the Gd–Gd pairs at 4.12 Å that are parallel in this order have a mean cosine of +0.71. That is so near to this order that it counts as the same.", "The magnons are from linear spin-wave theory without anisotropy. The long waves' speed in the slowest direction couldn't be settled.", "The remaining notes are on the crystal's structure and ground state.", "Another structure of this formula, one from the Materials Project in space group Pnma, lies 6 meV per atom below the crystal."]}, "run_times": {"this_property": ["r²SCAN single point, 9 runs (spin-polarised): from 18 s (16 atoms, 48 k-points) to 47 s (32 atoms, 20 k-points) on 4 vCPUs (AMD EPYC), summing to 5.5 min.", "r²SCAN single point, 10 runs (32 atoms, spin-polarised): from 10 s to 17 s (both of those: 24 k-points) on 16 vCPUs (AMD EPYC), summing to 2.4 min.", "UppASD, classical Heisenberg Monte Carlo temperature scan with the model's ground state and spin waves (4 spins and 50 couplings per cell, supercells of some thousands of spins): 37 s on 16 vCPUs (AMD EPYC).", "Together these used 70 vCPU-minutes."]}}